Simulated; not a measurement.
{"title": "Selective deposition: a molecule's loss from a full layer of Si(nBu)(OH)₃ [butyltrihydroxysilane] on methylated amorphous SiO₂ (a model of SiOCH), with 2.8 Si–CH₃ and 1.4 OH per nm², by heat", "notation": "A star marks what is bound to the surface. Where an atom or a bond is called the face's, it may be the layer's.", "scope": "Only a few sorts of loss were searched, and “the by-product” is whatever leaves the layer. The molecule's going back as it came isn't among them. A step that takes a proton of the face's was tried only for a molecule with one nearby. No other isomer of what leaves was searched.", "series": [{"series": "Selective deposition: a molecule's loss from a layer of Si(nBu)(OH)₃ [butyltrihydroxysilane] on each surface, by heat", "what_changes": "the surface"}, {"series": "Selective deposition: a molecule's loss from a layer of each inhibitor on methylated amorphous SiO₂ (a model of SiOCH), with 2.8 Si–CH₃ and 1.4 OH per nm², by heat", "what_changes": "the inhibitor"}], "method": {"slab": "The slab was cut from a glass that the learned potential PET-MAD-S 1.6 quenched from the melt, and that r²SCAN+rVV10 relaxed to zero stress. Its lower part is held, and the cut bonds there are capped with H or OH. That potential chose which silanols to condense, and CH₃ then took the place of four of the six OH that were left. One OH lies in the open, and the other is sheltered, on a Si that also bears a CH₃. r²SCAN+rVV10 relaxed that, and found none of a learned potential's annealed forms lower. It carries a layer of SiC₄H₁₁O₃ and H from Si(nBu)(OH)₃, held by O–Si bonds, in which each molecule has opened one of the face's own bonds (Si(nBu)(OH)₃ → SiC₄H₁₁O₃* + H*), with 4 in the cell, or 2.8 per nm². Learned potentials proposed that packing, and it's full by our own criterion. For each sort of loss up to three molecules were tried, from the half that the potential finds better held (or the nearest pairs, for a disulfide), and the easiest is given. A weaker one may go sooner, and the last ones later. For this record DFT relaxed all but the 34 held atoms of the slab's 189 (Si₃₃C₂₀H₆₈O₆₈), in a periodic cell of 12.05 by 12.04 Å at 91° (1.45 nm²) that is 32.5 Å high.", "dft": "Plane-wave PAW DFT, with a cutoff of 540 eV (around which the plane waves fade out), the Γ point alone, Gaussian smearing of 0.01 eV and a dipole correction. Each gas is one molecule in a box, at the same cutoff. Structures were converged on r²SCAN+rVV10's own forces, to 0.03 eV/Å unless a doubt says otherwise, by our optimiser, in which a learned potential only chooses the next point. Each energy is then a single point with a search for lower electronic states, magnetic ones included. The values in HSE06-D3(BJ), optB88-vdW, rev-vdW-DF2 and ωB97M-V are such single points on r²SCAN+rVV10's structures, and not those methods' own minima or saddles.", "search_for_reactions": "The sorts of reaction were chosen by rule, from the molecule's groups and the face's sites. Each was searched with the potential PET-MAD (PET-MAD-S 1.6, learned from r²SCAN without spin), with D3(BJ) added, from many conformers at a few sites of each kind, by climbing from half-made bonds and by driving them. DFT followed the likeliest paths of the likeliest sorts, going by their tops and by how firmly their products are held. A product is its own path's, and a lower one may lie at another site. A saddle has a negative curvature in DFT, and was followed down on both sides. No barrier was searched for between the layer and a path's own start. A lower path, or another reaction altogether, may exist.", "states": "All of these are r²SCAN+rVV10's, unless a key names another method. An atom's number is its place in the cell, and a bonded neighbour is any atom within about 1.3 times the sum of the covalent radii, which at a saddle can be a mere contact. Energies count from the surface before the step, with any arriving gas far away. An imaginary wavenumber is from DFT's curvature along a direction that the optimiser's model gave, so its size is a lower limit. A slab's gap and edges are those of the whole thin slab at its k-points, surface states and underside included, so they aren't the material's own. Where a molecule has no bound empty level, its LUMO is a state of its box. The dipole is the whole cell's, and is positive where its positive end is on top. Lists of vibrations hold the other atoms still, and so can give a smaller imaginary one. Positions are those of the molecule and the atoms that hold it, with the vacuum along +z."}, "known_errors": ["This method's transition states missed our check against measurements: r²SCAN+rVV10 put 18 of 19, mostly of small molecules on silicon and metals, lower against the gas than experiments do, and was off by 0.38 eV on average (76% of their mean size, or 3.7 decades in a rate at 250 °C), and rev-vdW-DF2 by 0.30 eV (59%). A second check judged r²SCAN+rVV10's mean errors by pass marks that we fixed beforehand. Its measurements are mostly of small molecules, and its desorptions mostly of weakly bound ones, near 200 K. The 55 free-energy barriers to desorption from metals were 22% off, mostly too high, which passes, but is no better than guessing one value for all (rev-vdW-DF2 was 30% off, mostly too low, and misses). Without Au and Ag r²SCAN+rVV10's error is 32%, which would miss. The 31 on bare oxides and graphite were 18% off, which passes (rev-vdW-DF2 was 29% off, and misses). The 20 prefactors of desorption were 1.5 decades off, mostly too high, which only just passes, but is no better than guessing one value for all. The 16 free-energy barriers to a first reaction on metals were 26% off, mostly too low, which misses (rev-vdW-DF2 was 26% off, mostly too low, and misses). The 14 free-energy barriers to a layer's decomposition on metals were 51% off, mostly too high, which misses, and is no better than guessing one value for all (rev-vdW-DF2 was 50% off, and misses). The worst was four times too high, in a perfect layer that left its fragments no free site, and 3 more layers gave no value. The 10 chances that a precursor reacts at a collision were 4.2 decades off, too high in 8, which misses, and is no better than guessing one value for all (rev-vdW-DF2 was 4.0 decades off, too high in 8, and misses). About half of those references are our estimates from the dose that saturates a face, whereas the calculation is for its best site. The 12 chances that H₂ or CH₄ reacts at a collision with a metal were 1.6 decades off, too high in 12, which passes (rev-vdW-DF2 was 1.0 decades off, too high in 10, and passes). The 43 full layers' densities were 27% off, which misses. On metals the outcome was right for 42 of 43 molecules that react on heating, and 18 of 27 that leave whole, which misses. Another 5 of its slowest cases hadn't ended. No rate was checked for a precursor of Mo, Ru or Hf, on a native oxide, or for any precursor on a layer.", "Outside the rates, energies are electronic ones, extrapolated to no smearing, with no zero-point, thermal or entropy terms and no spin–orbit coupling. They hold for this slab and coverage, and the slab's size wasn't varied for this case.", "The layer is one small, perfect patch, and its neighbours' rearranging adds noise to every energy. A molecule beside a gap, a step or an earlier loss may go much sooner. One that has made further bonds to the face or to its neighbours, which this layer leaves out, may go much later.", "These are calculated steps on ideal slabs, and no forecast of whether or where a film grows, even where the methods agree. A rule that we built on such steps called 22 of 50 published cases of selective deposition rightly (44%), where always saying “no selectivity” gets 25.", "The SiOCH slab may not be in its lowest form. "], "doubts": ["This is one patch of 1.5 nm² of one glass, whose sites differ from each other and from other patches'. It has strained small rings, and hollows about 5 Å deep. Its methyls are all on top, where a real low-k film also has them inside, and often pores."], "reactions": [{"sort": "loss of its tail with a proton of the face's", "equation": "C₄H₁₁O₃Si* + H* → C₄H₁₀ + H₂O₃Si*", "reacting_bonds": {"where_the_path's_search_began": "with the proton of an OH bonded to one Si, for the first molecule that was tried", "bonds_to_form": ["H107–C134"], "bonds_to_break": ["Si130–C134", "O106–H107"], "pairs_that_the_search_drew_together": ["Si130–O106"]}, "outcome": "One saddle was found on the path.", "values": [{"quantity": "energy of the highest saddle, from the surface before it", "eV": {"r²SCAN+rVV10": 2.52, "HSE06-D3(BJ)": 2.68, "optB88-vdW": 2.61, "rev-vdW-DF2": 2.54, "ωB97M-V": 2.66}, "agreement": "The slab's 5 methods with dispersion agree on the sign, and span 0.16 eV, or 6% of r²SCAN+rVV10's value."}, {"quantity": "reaction energy with all the products on the surface, from the surface before it", "eV": {"r²SCAN+rVV10": -0.89, "HSE06-D3(BJ)": -0.84, "optB88-vdW": -0.8, "rev-vdW-DF2": -0.76, "ωB97M-V": -0.85}, "agreement": "The slab's 5 methods with dispersion agree on the sign, and span 0.13 eV, or 15% of r²SCAN+rVV10's value."}, {"quantity": "reaction energy with the by-product in the gas, from the surface before it", "eV": {"r²SCAN+rVV10": -0.46, "HSE06-D3(BJ)": -0.39, "optB88-vdW": -0.18, "rev-vdW-DF2": -0.41, "ωB97M-V": -0.35}, "agreement": "The slab's 5 methods with dispersion agree on the sign, and span 0.28 eV, or 61% of r²SCAN+rVV10's value."}, {"quantity": "desorption energy of the by-product, which includes the surface's relaxation afterwards, with no barrier searched for", "eV": {"r²SCAN+rVV10": 0.43, "HSE06-D3(BJ)": 0.45, "optB88-vdW": 0.62, "rev-vdW-DF2": 0.36, "ωB97M-V": 0.5}, "agreement": "The slab's 5 methods with dispersion agree on the sign, and span 0.26 eV, or 60% of r²SCAN+rVV10's value."}], "states": [{"state": "the path's start", "is": "a minimum", "energy_eV": 0.3, "lengths_Å": {"H107–C134": 3.75, "Si130–C134": 1.85, "O106–H107": 0.96, "Si130–O106": 3.47}}, {"state": "the saddle", "is": "a saddle", "energy_eV": 2.52, "lengths_Å": {"H107–C134": 1.36, "Si130–C134": 2.13, "O106–H107": 1.26, "Si130–O106": 1.89}, "angles_deg": {"Si130–C134–H107": 57, "O106–H107–C134": 157}, "imaginary_wavenumber_per_cm": 1195, "bonded_neighbours_Å": {"O106": "Si71 1.65, Si130 1.89", "H107": "C134 1.36, Si130 1.81", "Si130": "O148 1.63, O144 1.65, O146 1.71, O106 1.89, H107 1.81, C134 2.13", "C134": "H143 1.09, H142 1.11, H107 1.36, C133 1.54, Si130 2.13"}, "bader_charges_e": {"O106": -1.57, "H107": 0.47, "Si130": 3.26, "C134": -0.65}, "gap_eV": {"r²SCAN+rVV10": 5.72, "HSE06-D3(BJ)": 6.67}, "dipole_e_Å": -0.08}, {"state": "the path's end", "is": "a minimum", "energy_eV": -0.89, "lengths_Å": {"H107–C134": 1.09, "Si130–C134": 4.04, "O106–H107": 4.65, "Si130–O106": 1.63}, "bonded_neighbours_Å": {"O106": "Si130 1.63, Si71 1.63", "H107": "C134 1.09", "Si130": "O148 1.61, O144 1.62, O106 1.63, O146 1.63", "C134": "H107 1.09, H143 1.10, H142 1.10, C133 1.52"}, "bader_charges_e": {"O106": -1.68, "H107": -0.02, "Si130": 3.35, "C134": 0.01}, "gap_eV": {"r²SCAN+rVV10": 5.71, "HSE06-D3(BJ)": 6.67}, "dipole_e_Å": -0.09}, {"state": "the surface after the step", "is": "a minimum", "lengths_Å": {"Si130–O106": 1.63}, "bonded_neighbours_Å": {"O106": "Si71 1.63, Si130 1.63", "Si130": "O148 1.60, O144 1.62, O106 1.63, O146 1.63"}, "bader_charges_e": {"O106": -1.69, "Si130": 3.35}, "gap_eV": {"r²SCAN+rVV10": 5.68, "HSE06-D3(BJ)": 6.64}, "band_edges_from_the_vacuum_eV": {"r²SCAN+rVV10": {"highest_filled": -7.17, "lowest_empty": -1.49}, "HSE06-D3(BJ)": {"highest_filled": -7.87, "lowest_empty": -1.23}}, "dipole_e_Å": -0.19}, {"state": "the leaving gas", "is": "a molecule of C₄H₁₀", "lengths_Å": {"H107–C134": 1.09}, "bonded_neighbours_Å": {"H107": "C134 1.09", "C134": "H142 1.09, H143 1.09, H107 1.09, C133 1.52"}, "bader_charges_e": {"H107": -0.02, "C134": 0.05}, "homo_lumo_gap_eV": {"r²SCAN+rVV10": 7.78, "HSE06-D3(BJ)": 8.17}}], "vibrations_at_its_top": {"method": "r²SCAN+rVV10, harmonic, with imaginary wavenumbers written as negative", "moving_atoms": "C4H10OSi", "zero_point_energy_less_the_reactants_eV": -0.13, "wavenumbers_per_cm": [3110, 3100, 3089, 3081, 3059, 3034, 3012, 2989, 2907, 1656, 1504, 1489, 1484, 1480, 1395, 1384, 1367, 1347, 1317, 1305, 1261, 1198, 1163, 1077, 1060, 1012, 990, 888, 861, 778, 753, 697, 683, 636, 523, 481, 461, 421, 345, 269, 264, 219, 192, 188, 148, 102, 87, -1178]}, "positions_Å": {"the saddle": "Si71 10.56 2.43 15.04; O106 11.71 3.55 15.41; H107 12.92 3.53 15.79; Si130 11.98 4.31 17.12; C131 15.98 7.05 17.51; C132 15.00 5.91 17.73; C133 14.86 5.05 16.47; C134 13.98 3.80 16.59; H135 16.07 7.69 18.39; H136 16.98 6.66 17.29; H137 15.68 7.68 16.66; H138 14.04 6.33 18.02; H139 15.36 5.28 18.55; H140 14.50 5.67 15.65; H141 15.87 4.73 16.20; H142 14.30 3.10 15.79; H143 14.21 3.21 17.47; O144 10.59 3.53 17.53; O146 12.45 4.42 18.76; O148 11.87 5.86 16.65", "the surface after the step": "Si71 10.59 2.41 15.00; O106 11.59 3.67 15.17; Si130 12.36 4.30 16.47; O144 11.99 3.50 17.83; O146 13.97 4.06 16.35; O148 12.01 5.86 16.59"}}], "rates": {"about": "Rates are by transition-state theory, from each named method's energies on r²SCAN+rVV10's structures, with a value for each temperature. The spread is the range of the methods' logarithms. rev-vdW-DF2 and optB88-vdW are close kin, so their agreement shows little. Gases are ideal, with their translation, rigid rotation, symmetry number and spin. Calculated vibrations are r²SCAN+rVV10's harmonic ones, of the whole molecule and of the surface's light atoms that it engages. A small imaginary one counts as real, and any under 50 cm⁻¹ is raised to that. Every site is taken to cover 0.2 nm², to match the calculated one, to ignore its neighbours and to trap each molecule that strikes it while it's empty. Desorption follows from that by detailed balance. “At once” marks a constant over kT/h, about 10¹³ s⁻¹, where this theory fails and no spread is given. A reaction's rate is how fast an unreacted site is converted for good, if that were its only reaction. A layer's group that leaves as a molecule counts as lost only once it's in the gas. Tunnelling, other conformers and a weakly bound molecule's free gliding are left out, so the spread isn't the whole error. These are single steps on an ideal face, and not rates of growth.", "celsius": [150, 250, 350, 450], "reactions": [{"equation": "C₄H₁₁O₃Si* + H* → C₄H₁₀ + H₂O₃Si*", "vibrations": "calculated", "over_its_transition_state": {"log10_prefactor_per_second_at_250_C": 12.8, "arrhenius_activation_energy_eV_at_250_C": {"r²SCAN+rVV10": 2.4, "rev-vdW-DF2": 2.42, "optB88-vdW": 2.49, "HSE06-D3(BJ)": 2.56, "ωB97M-V": 2.54}, "log10_rate_constant_per_second": {"r²SCAN+rVV10": [-15.8, -10.3, -6.6, -3.9], "rev-vdW-DF2": [-16.0, -10.5, -6.8, -4.1], "optB88-vdW": [-16.8, -11.1, -7.3, -4.5], "HSE06-D3(BJ)": [-17.7, -11.9, -7.9, -5.1], "ωB97M-V": [-17.4, -11.6, -7.7, -4.9], "spread": [1.9, 1.6, 1.3, 1.2]}}, "log10_reverse_rate_constant_per_second": {"r²SCAN+rVV10": [-27.7, -20.2, -15.2, -11.5], "rev-vdW-DF2": [-26.4, -19.2, -14.3, -10.7], "optB88-vdW": [-27.6, -20.2, -15.1, -11.4], "HSE06-D3(BJ)": [-29.0, -21.3, -16.1, -12.3], "ωB97M-V": [-28.8, -21.1, -15.9, -12.1], "spread": [2.6, 2.1, 1.8, 1.6]}, "desorption_of_its_by_product": {"log10_rate_constant_per_second": {"r²SCAN+rVV10": [12.8, "at once", "at once", "at once"], "rev-vdW-DF2": ["at once", "at once", "at once", "at once"], "optB88-vdW": [10.5, 11.7, 12.4, 13.0], "HSE06-D3(BJ)": [12.5, "at once", "at once", "at once"], "ωB97M-V": [11.9, 12.8, "at once", "at once"]}}, "log10_rate_per_site_per_second": {"r²SCAN+rVV10": [-15.8, -10.3, -6.6, -3.9], "rev-vdW-DF2": [-16.0, -10.5, -6.8, -4.1], "optB88-vdW": [-16.8, -11.1, -7.3, -4.5], "HSE06-D3(BJ)": [-17.7, -11.9, -7.9, -5.1], "ωB97M-V": [-17.4, -11.6, -7.7, -4.9], "spread": [1.9, 1.6, 1.3, 1.2]}}]}, "run_times": ["r²SCAN+rVV10 relaxation, with the learned potential PET-MAD choosing the steps, 2 runs (175 to 189 atoms): 76 to 117 s each on 16 vCPUs (AMD EPYC, Intel Xeon).", "r²SCAN+rVV10 single point, with a search for lower electronic states, 7 runs (175 to 189 atoms): 85 to 543 s each on 16 vCPUs (AMD EPYC, Intel Xeon).", "search for the step's paths with the learned potential PET-MAD and D3(BJ) (189 atoms): 7,306 s on 32 vCPUs (AMD EPYC).", "r²SCAN+rVV10 search for saddles and their ends in the DFT code, with the learned potential PET-MAD choosing the steps (189 atoms): 6,898 s on 16 vCPUs (Intel Xeon).", "r²SCAN+rVV10 relaxation of a molecule in the DFT code, with the learned potential PET-MAD choosing the steps (14 atoms): 49 s on 8 vCPUs (Intel Xeon).", "r²SCAN+rVV10 single point of a molecule in the DFT code, with a search for lower electronic states (14 atoms): 78 s on 8 vCPUs (Intel Xeon).", "rev-vdW-DF2 single point of a molecule in the DFT code, with a search for lower electronic states (14 atoms): 43 s on 8 vCPUs (Intel Xeon).", "optB88-vdW single point of a molecule in the DFT code, with a search for lower electronic states (14 atoms): 51 s on 8 vCPUs (Intel Xeon).", "HSE06-D3(BJ) single point of a molecule in the DFT code, with a search for lower electronic states (14 atoms): 69 s on 8 vCPUs (Intel Xeon).", "ωB97M-V single point of a molecule in the DFT code, with a search for lower electronic states (14 atoms): 188 s on 8 vCPUs (Intel Xeon).", "rev-vdW-DF2 single point, with a search for lower electronic states (189 atoms): 92 s on 16 vCPUs (AMD EPYC).", "optB88-vdW single point, with a search for lower electronic states (189 atoms): 250 s on 16 vCPUs (Intel Xeon).", "HSE06-D3(BJ) single point, with a search for lower electronic states (189 atoms): 389 s on 16 vCPUs (Intel Xeon).", "ωB97M-V single point, with a search for lower electronic states (189 atoms): 648 s on 16 vCPUs (AMD EPYC).", "rev-vdW-DF2 single points on 3 structures in the DFT code, with a search for lower electronic states (189 atoms): 157 s on 16 vCPUs (AMD EPYC).", "optB88-vdW single points on 3 structures in the DFT code, with a search for lower electronic states (189 atoms): 194 s on 16 vCPUs (Intel Xeon).", "HSE06-D3(BJ) single points on 3 structures in the DFT code, with a search for lower electronic states (189 atoms): 707 s on 16 vCPUs (AMD EPYC).", "ωB97M-V single points on 3 structures in the DFT code, with a search for lower electronic states (189 atoms): 1,766 s on 16 vCPUs (AMD EPYC).", "r²SCAN+rVV10 force constants by finite differences in the DFT code, 7 runs (175 to 189 atoms): 151 to 1,370 s each on 16 vCPUs (AMD EPYC, Intel Xeon).", "r²SCAN+rVV10 force constants by finite differences in the DFT code (14 atoms): 983 s on 8 vCPUs (Intel Xeon)."]}